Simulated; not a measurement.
{"subject": "Diffusion of one Pd adatom on Au(111)", "series": ["Adatoms on Au(111), in which the adatom changes", "Pd adatoms on metals' close-packed faces, in which the substrate's metal changes"], "substrate": "The cell has Au₆₄ and one adatom, in 11.60 × 11.60 Å at 60°, and is 22.6 Å high. It was cut from the fcc crystal (a = 4.101 Å in r²SCAN+rVV10), with close-packed rows along x, and its lowest 32 atoms are held. The clean slab was relaxed in each semilocal method, also from one random shake, which found nothing lower by over 0.02 eV. No other reconstruction was tried, whatever the real face does.", "method": {"r²SCAN+rVV10": "Plane-wave PAW in the DFT code, with a cutoff of 450 eV (the middle of a smooth one), 3 × 3 k-points centred on Γ, Gaussian smearing of 0.15 eV extrapolated to zero, and a dipole correction. Sites and saddles were run without spin, unless a test of each found a lower magnetic state. Each site and saddle is converged to 0.03 eV/Å on DFT's own forces, and each saddle's DFT curvature along its path is negative or nearly zero, unless a doubt says otherwise. Forces had an SCF tolerance of 1e-6 eV an atom, which is looser than the default. Each energy had the default, and the program's search for lower electronic states.", "PBEsol": "Converged in the same way at its own lattice constant (-0.4%), with a cutoff of 420 eV. Its points began at r²SCAN+rVV10's, and it had no search of its own for other sites or paths.", "RPBE": "Converged in the same way at its own lattice constant (+2.4%), with a cutoff of 420 eV. Its points began at r²SCAN+rVV10's, and it had no search of its own for other sites or paths.", "search": "The learned potential PET-MAD-S v1.6.0, corrected to this case's 9 r²SCAN+rVV10 points, proposed the structures. From 6 unlike places it found 2 sites and traced 2 paths between sites, and 4 exchanges with one surface atom, of which DFT followed the lowest if it came within about 0.6 eV of the hops. Every energy here is DFT's, but which sites a saddle joins, and the stability of each point in other directions, rest on that corrected potential. An exchange that DFT didn't follow can still end far below the adatom's lowest site.", "left_out": "The energies have no zero-point or thermal part, and no spin–orbit coupling. The cell is neutral, and the surface has no defects but those named."}, "known_errors": ["Against 87 measured barriers on flat faces, mostly of metals, r²SCAN+rVV10's median error is 26% (0.08 eV), more often too high than too low, which misses our mark of 20%. Between cases that share an adatom or a substrate and differ by over 0.1 eV, it has the right order in 169 of 186 pairs, with a mean error of 47% of the mean difference. The measurements have errors too, and those of different laboratories sometimes differ severalfold. On the 67 that all three have, the median errors are 25% in r²SCAN+rVV10, 26% in PBEsol and 19% in RPBE.", "Against 26 measured adsorption energies of metal atoms, nearly all on metals, r²SCAN+rVV10's median error is 26% (0.53 eV; always guessing the measured median gives 15%), and it binds too strongly in 21. That misses our mark of 10%.", "A harder search from other starts, begun on another potential, was made for 24 random cases of this sort. It changed none of 31 barriers by over 0.03 eV, and 2 more had a value in only one of the searches. Rearranged structures are only met by chance, and it met one over 0.1 eV below the usual search's lowest in 1 of those cases. In one its lowest site was 1.6 eV (20%) higher.", "In 15 random cases on flat metals, two more layers with a finer k-mesh and more vacuum changed barriers by a mean of 0.01 eV (2% of their mean size) and at most 0.03 eV, and adsorption energies by a mean of 0.04 eV (1% or less of their mean size) and at most 0.14 eV. In 1 case the larger cell gave no barrier. In one more the two cells' lowest sites were unlike structures, 2.8 eV apart.", "In 11 random cases on flat metals, a wider cell changed barriers by a mean of 0.01 eV (3% of their mean size) and at most 0.07 eV, and adsorption energies by a mean of 0.04 eV (1% of their mean size) and at most 0.11 eV. In one more the two cells' lowest sites were unlike structures, 1.1 eV apart."], "meanings": "An adsorption energy is from the clean slab and the free atom, and is negative where the atom binds. A barrier for hopping is the highest saddle on the lowest route that was found from the adatom's lowest site to a copy of it, less that site's energy. A structure counts as rearranged, and not as a site, if an atom of the slab has left its place, or if the adatom lies over 2 Å below where it would touch the slab from above (by covalent radii).", "energies_eV": {"barrier for hopping, in the easiest direction": {"r²SCAN+rVV10": 0.128, "PBEsol": 0.138, "RPBE": 0.107}, "adsorption energy": {"r²SCAN+rVV10": -3.31, "PBEsol": -3.237, "RPBE": -2.268}}, "agreement_between_methods": ["The barrier for hopping spans 0.031 eV among these 3 methods, or 25% of their mean size.", "The adsorption energy spans 1.042 eV among these 3 methods, or 35% of their mean size.", "They agree on the sign of each energy that more than one of them gives."], "rates_per_second": {"about": "At 25, 100, 250 and 400 °C, for crossing one copy of that saddle from the site that its barrier counts from, by transition-state theory with no tunnelling or recrossing. Every method takes r²SCAN+rVV10's prefactors, which treat the adatom alone, on a held slab, as a quantum harmonic oscillator. The prefactors haven't been checked against measurements, and an error of 0.1 eV in a barrier changes a rate 49-fold at 25 °C and 5.6-fold at 400 °C.", "hopping, in the easiest direction": {"prefactor": "2.4e12, 2.4e12, 2.4e12, 2.4e12 (from vibrations of 2.9, 2.9 and 4.7 THz at the site, and 3.5 and 4.7 THz across the saddle)", "note": "The barrier is under 3 kT from 250 °C in r²SCAN+rVV10 and RPBE, and from 400 °C in PBEsol. The motion is then no longer by separate hops, and the rate is only a scale.", "r²SCAN+rVV10": "1.7e10, 4.5e10, 1.4e11, 2.6e11", "PBEsol": "1.1e10, 3.3e10, 1.1e11, 2.2e11", "RPBE": "3.8e10, 8.7e10, 2.2e11, 3.8e11", "fastest_over_slowest": "3.3, 2.6, 2, 1.7"}}, "routes_in_r²SCAN+rVV10": {"barrier for hopping, in the easiest direction": "Routes of this height span the whole plane. On the corrected potential one of them has 2 moves, of 1.7 and 1.7 Å, and advances by (1.4, 2.5) Å."}, "sites_and_saddles_in_r²SCAN+rVV10": {"lowest site": {"place": "an fcc hollow (above no atom of the second layer)", "nearest_neighbours_A": "3 Au at 2.62", "height_over_the_clean_slab's_outermost_atom_A": 1.87, "most_displaced_atom_of_the_slab": "Au, by 0.13 Å", "adatom's_Bader_charge_e": 0.07, "adatom's_Hirshfeld_moment_muB": 0.0, "change_in_the_work_function_eV": -0.3, "atoms_around_the_adatom_A": "Pd 0.00 0.00 0.00; Au 0.00 1.80 -1.90; Au 1.56 -0.90 -1.90; Au -1.56 -0.90 -1.90; Au 2.90 1.67 -1.87; Au -2.91 1.67 -1.87; Au 0.00 -3.36 -1.87"}, "saddle of the hop": {"energy_over_the_lowest_site_eV": 0.128, "place": "0.2 Å from a bridge", "nearest_neighbours_A": "2 Au at 2.58, 1 Au at 2.81", "height_over_the_clean_slab's_outermost_atom_A": 1.87, "most_displaced_atom_of_the_slab": "Au, by 0.22 Å", "adatom's_Bader_charge_e": 0.07, "adatom's_Hirshfeld_moment_muB": 0.0, "change_in_the_work_function_eV": -0.28, "adatom's_rough_share_of_the_motion_along_the_path": 0.8, "atoms_around_the_adatom_A": "Pd 0.00 0.00 0.00; Au 1.03 1.30 -1.97; Au -0.61 -1.55 -1.97; Au -1.91 1.10 -1.74; Au 2.29 -1.32 -1.77; Au -0.53 3.70 -1.87; Au -3.47 -1.39 -1.87"}, "other site 1": {"energy_over_the_lowest_site_eV": 0.089, "place": "an hcp hollow (above an atom of the second layer)", "nearest_neighbours_A": "3 Au at 2.63", "height_over_the_clean_slab's_outermost_atom_A": 1.92, "most_displaced_atom_of_the_slab": "Au, by 0.10 Å", "adatom's_Bader_charge_e": 0.07, "adatom's_Hirshfeld_moment_muB": 0.0, "change_in_the_work_function_eV": -0.3, "atoms_around_the_adatom_A": "Pd 0.00 0.00 0.00; Au 1.53 0.88 -1.94; Au 0.00 -1.77 -1.94; Au -1.54 0.88 -1.94; Au 2.91 -1.68 -1.91; Au 0.00 3.36 -1.91; Au -2.91 -1.68 -1.91"}}, "clean_surface": {"work_function_eV": {"r²SCAN+rVV10": 5.18, "PBEsol": 5.23, "RPBE": 4.95}, "top_layer's_d_band_centre_from_the_Fermi_level_eV": {"r²SCAN+rVV10": {"Au": -3.71}}}, "free_atom": {"moment_muB": {"r²SCAN+rVV10": 0.0, "PBEsol": 0.0, "RPBE": 0.0}}, "run_times": ["r²SCAN+rVV10 relaxation of a bulk metal in the DFT code (1 atoms): 8 s on 8 vCPUs (AMD EPYC).", "r²SCAN+rVV10 relaxation of a clean slab (64 atoms): 400 s on 16 vCPUs (AMD EPYC).", "search for sites and paths on the learned potential PET-MAD-S v1.6.0 (65 atoms): 211 s on 8 vCPUs (AMD EPYC).", "r²SCAN+rVV10 single points that steer the search in the DFT code, 3 runs (65 atoms): 17 to 26 s each on one H100.", "search for sites and paths on the learned potential PET-MAD-S v1.6.0, corrected to the DFT points so far, 3 runs (65 atoms): 84 to 385 s each on 8 vCPUs (AMD EPYC).", "r²SCAN+rVV10 points that settle a minimum, and its search for lower states, in the DFT code, 2 runs (65 atoms): 38 s each on one H100.", "r²SCAN+rVV10 points that settle a saddle, and its search for lower states, in the DFT code (65 atoms): 42 s on one H100.", "r²SCAN+rVV10 single point of a clean slab, with the search for lower states, in the DFT code (64 atoms): 299 s on 16 vCPUs (AMD EPYC).", "r²SCAN+rVV10 states of a free atom in the DFT code (1 atoms): 108 s on 8 vCPUs (AMD EPYC).", "r²SCAN+rVV10 single points for the adatom's vibrations in the DFT code, 2 runs (65 atoms): 23 to 31 s each on one H100.", "PBEsol relaxation of a bulk metal in the DFT code (1 atoms): 7 s on 8 vCPUs (AMD EPYC).", "PBEsol relaxation of a clean slab, 2 runs (64 atoms): 18 to 185 s each on 16 vCPUs (AMD EPYC).", "PBEsol single point of a clean slab, with the search for lower states, in the DFT code (64 atoms): 193 s on 16 vCPUs (AMD EPYC).", "PBEsol states of a free atom in the DFT code (1 atoms): 14 s on 8 vCPUs (AMD EPYC).", "PBEsol points that settle a minimum, and its search for lower states, in the DFT code, 2 runs (65 atoms): 29 to 38 s each on one H100.", "PBEsol points that settle a saddle, and its search for lower states, in the DFT code (65 atoms): 30 s on one H100.", "RPBE relaxation of a bulk metal in the DFT code (1 atoms): 7 s on 8 vCPUs (AMD EPYC).", "RPBE relaxation of a clean slab, 2 runs (64 atoms): 19 to 195 s each on 16 vCPUs (AMD EPYC).", "RPBE single point of a clean slab, with the search for lower states, in the DFT code (64 atoms): 187 s on 16 vCPUs (AMD EPYC).", "RPBE states of a free atom in the DFT code (1 atoms): 18 s on 8 vCPUs (AMD EPYC).", "RPBE points that settle a minimum, and its search for lower states, in the DFT code, 2 runs (65 atoms): 29 to 30 s each on one H100.", "RPBE points that settle a saddle, and its search for lower states, in the DFT code (65 atoms): 47 s on one H100."]}